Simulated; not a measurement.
{"formula": "Y3Pd5Ag", "space_group": "P6_3/mcm", "property": "optical response and colour of a metal", "method": {"name": "r²SCAN", "program": "dft", "known_error": "In our tests on 21 metals, its reflectance near 633 nm missed the measured one by 4 percentage points in the median, but by 19 to 28 in copper, TiN and AuAl₂, and in an earlier test by 38 in VN."}, "notes": ["The spectrum is that of independent particles, without local fields or spin–orbit coupling. The free electrons' damping isn't calculated, but taken as 0.1 eV. The transitions between bands are smeared by 0.1 eV, and their lifetimes, which would smooth peaks and dips, are left out.", "A reflectance is a flat surface's at normal incidence, and the colour is that of its mirror reflection in daylight. They and ε are means over polarisations. The film is free-standing and has that mean ε, and the sunlight is AM1.5G. The sphere is far smaller than the wavelength, and a value for a range is a mean over photon energy. The dip is the lowest clear local minimum from 390 to 750 nm, and its place is only rough.", "The lowest plasmon is taken as the first energy at which ε₁ rises through zero with an ε₂ under 2, or under 5 if that zero is sharp. The strongest peak of energy loss can lie far higher. Over 8 eV ε₁ often grazes zero, so the plasmon can be many eV wide, and another zero could have counted. Its energy hasn't been tested against measurement."], "structure": {"cell": {"a": 8.407, "c": 5.689}, "sites": [["Y", "6g", 0.358, 0, 0.25], ["Pd", "4d", "1/3", "2/3", 0], ["Pd", "6g", 0.6908, 0, 0.25], ["Ag", "2b", 0, 0, 0]], "relaxed_in": "r²SCAN", "starting_structure": "a calculated one from the Alexandria database"}, "values": {"unscreened_plasma_energy_of_free_electrons_eV": 4.46, "least_unscreened_plasma_energy_over_polarisations_eV": 4.25, "polarisation_of_plasmon_and_onset": "along c", "lowest_plasmon_eV": 9.65, "interband_onset_eV": null, "reflectance_percent": {"450 nm": 40, "550 nm": 38, "633 nm": 46, "650 nm": 49}, "permittivity_at_633_nm": {"ε1": -0.77, "ε2": 8.8}, "dip_in_reflectance": {"wavelength_nm": 510, "reflectance_percent": 36}, "interband_ε2": {"0.5 eV": 99, "0.75 eV": 47, "1 eV": 22, "1.25 eV": 13, "1.5 eV": 9.8, "2 eV": 8.7, "3 eV": 11, "5 eV": 6.7}, "plasmonic_quality_−ε1/ε2_at_633_nm": 0.09, "colour_CIELAB": {"L*": 69, "a*": 7, "b*": 0, "C*": 7}, "sunlight_absorbed_by_an_opaque_piece_percent": 40, "daylight_through_a_10_nm_film_percent": 43, "width_of_hyperbolic_range_eV": 0.0, "absorption_of_a_small_sphere_in_water_um2_per_um3": {"400 to 700 nm": 22, "700 to 1350 nm": 7.3}, "mean_interband_ε2_from_800_to_2500_nm": 32}, "ground_state": {"method": "r²SCAN", "program": "dft", "energy_above_hull_meV_per_atom": 57, "magnetic_order": "none"}, "notes_on_the_results": {"notes": ["The free electrons' plasma energy is 4.46 eV (4.3 across c and 4.9 along c). The plasmon is given for light polarised along c, where the crystal conducts best. That polarisation's ε₁ first rises through zero at 1.68 eV, but with an ε₂ of 12 that is too damped to count as a plasmon. The lowest zero that is sharp, or has little loss, is the plasmon at 9.65 eV.", "Up to 8 eV, the mean ε₂ of the transitions between bands has a local peak of 11 at 3.2 eV. For light polarised along c, the ε₂ of the transitions between bands is already over 1 at 0.3 eV, the lowest energy that is looked at, so no onset is given. A clear window, in which it stays under 1 just above the plasmon, is looked for only where the plasmon lies under 5 eV.", "At 633 nm, by axis, ε is −2.8 + 6.1i across c and 3.4 + 14i along c. Depending on the polarisation, it reflects 47% across c and 44% along c, a contrast of 3 points.", "Between 0.5 and 5 eV, a small sphere of it in water absorbs with its most prominent peak at 1.90 eV, where its cross-section for each volume is 27 μm² per μm³ and ε is −3.8 + 5.8i for the polarisation that absorbs most. By 5 eV that cross-section has risen further, to 66. The sphere's plasmon needs ε₁ near −3.5 and a small ε₂.", "From 2.63 eV to 4.31 eV, ε₁ is negative for one polarisation and positive for another, and that is the widest of several such stretches. But to count as hyperbolic it has to be larger in size than ε₂ in both, and no such range is 0.05 eV wide. Within that stretch it comes nearest at 3.27 eV, where ε is 3.0 + 11i across c and −3.1 + 12i along c."]}, "run_times": {"this_property": ["r²SCAN single point with independent-particle optics (18 atoms, 200 k-points, 327 bands, k·p interpolation between the k-points): 4.3 min on 4 vCPUs (Intel Xeon)."]}}